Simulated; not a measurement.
{"formula": "C10H10MnN4O10", "space_group": "P2_1/c", "property": "relaxed structure and formation energy", "method": {"name": "r²SCAN+rVV10", "program": "dft", "known_error": "On molecular and organic crystals with hydrogen in our tests, none with a Hubbard U, it put 14 formation energies 0.1 eV per atom below their measured enthalpies, and made volumes 5% too small, on average. Its competing phases and elements may have used any of our builds. Put on one zero, their energies agreed within 0.13 meV per atom in nine of ten, but about one magnetic run in fifty ended in another state."}, "notes": ["The hull is built from a list of measured and predicted phases of these elements, in the same method. Most of those were relaxed by a learned potential and then loosely by DFT, which in a few left the potential's cell as it was.", "In our tests the cohesive energies of 22 transition metals missed by 0.4 eV per atom on average, and a compound carries its elements' errors in proportion.", "The formation energy leaves out zero-point energy, which matters with so much hydrogen, and in our tests those of compounds rich in N–H bonds lay 0.06 to 0.19 eV per atom below their measured enthalpies.", "The cohesive energy is relative to free atoms, and not to free molecules.", "An organic compound can lie far above the hull and still keep, since its bonds change only over high barriers.", "The groups are judged by their atoms' distances, and leave out bonds to metals.", "A label such as C1 counts that element's sites, in the structure's order.", "The formation energy is relative to antiferromagnetic δ-Mn (lower in r²SCAN+rVV10 than its usual form), graphite, O₂ molecules, N₂ molecules and H₂ molecules.", "Our list of phases has no other structure of this formula, so none was compared.", "Without a U, the gap in r²SCAN+rVV10 of a compound with moments on an open d shell can be several times too narrow.", "r²SCAN+rVV10 can choose the wrong magnetic order, or give one to a crystal that really has none."], "caution": "Some of these results are doubtful; see the notes after them.", "structure": {"cell": {"a": 4.879, "b": 22.874, "c": 6.34, "beta": 111.04}, "sites": [["Mn", "2a", 0, 0, 0], ["C", "4e", 0.1153, 0.1715, 0.2709], ["C", "4e", 0.163, 0.1127, 0.2446], ["C", "4e", 0.2794, 0.6322, 0.4768], ["C", "4e", 0.3006, 0.2194, 0.3971], ["C", "4e", 0.4284, 0.0764, 0.3417], ["O", "4e", 0.1519, 0.0432, 0.7524], ["O", "4e", 0.2145, 0.2302, 0.8772], ["O", "4e", 0.3452, 0.5986, 0.0125], ["O", "4e", 0.4126, 0.0247, 0.2689], ["O", "4e", 0.43, 0.7054, 0.9679], ["N", "4e", 0.0859, 0.5891, 0.4106], ["N", "4e", 0.165, 0.6821, 0.3704], ["H", "4e", -0.014, 0.0593, 0.627], ["H", "4e", 0.2603, 0.7226, 0.3969], ["H", "4e", 0.2795, 0.0191, 0.6985], ["H", "4e", 0.384, 0.6614, 0.977], ["H", "4e", 0.5009, 0.6284, 0.5969]], "relaxed_in": "r²SCAN+rVV10", "before_relaxation": {"source": "a measured one from the Crystallography Open Database", "space_group": "P2_1/c", "cell": {"a": 5.055, "b": 22.93, "c": 6.669, "beta": 113.22}, "sites": [["Mn", "2a", 0, 0, 0], ["C", "4e", 0.1315, 0.1713, 0.2638], ["C", "4e", 0.1752, 0.1136, 0.2356], ["C", "4e", 0.262, 0.6338, 0.4782], ["C", "4e", 0.316, 0.2189, 0.3934], ["C", "4e", 0.4354, 0.0761, 0.3318], ["O", "4e", 0.1401, 0.0396, 0.7582], ["O", "4e", 0.2313, 0.2315, 0.8793], ["O", "4e", 0.3407, 0.5979, 0.0272], ["O", "4e", 0.4147, 0.0249, 0.259], ["O", "4e", 0.4191, 0.7043, 0.976], ["N", "4e", 0.0743, 0.5898, 0.4178], ["N", "4e", 0.1464, 0.6824, 0.3731], ["H", "4e", 0.007, 0.056, 0.655], ["H", "4e", 0.2324, 0.7155, 0.3886], ["H", "4e", 0.241, 0.0197, 0.705], ["H", "4e", 0.36, 0.6705, 0.991], ["H", "4e", 0.4501, 0.6307, 0.5811]]}}, "values": {"formation_energy_eV_per_atom": -0.751, "energy_above_hull_meV_per_atom": 120, "cohesive_energy_eV_per_atom": 5.08, "band_gap_eV": 1.68, "gap_is_direct": false, "least_direct_gap_eV": 1.7, "density_g_per_cm3": 2.02, "volume_Å3_per_atom": 9.44, "magnetic_order": "ferromagnetic", "kind_of_order_is_decided_in_this_method": false, "net_moment_μB_per_formula_unit": 5.0, "covalent_groups_of_non_metals_per_formula_unit": {"C5H3N2O4": 2, "H2O": 2}, "dimensions_of_bonding": 0, "is_polar": false, "nearest_neighbours_Å": {"O–H": 0.98, "N–H": 1.02, "C–H": 1.08, "C–O": 1.22, "C–N": 1.32, "Mn–O": 2.19}, "neighbours": {"Mn": "4 O (2 at 2.19 and 2 at 2.20 Å) and 2 N at 2.20 Å [MnO₄N₂ octahedron, angles 77 to 103°]", "C1 and C2": "1 N at 1.36 to 1.37 Å and 2 C at 1.38 to 1.48 Å", "C3": "1 H at 1.08 Å and 2 N at 1.32 and 1.34 Å (N–C–N 111°)", "C4 and C5": "2 O at 1.22 to 1.32 Å (121 to 124° apart) and 1 C at 1.46 to 1.48 Å", "O1": "2 H at 0.98 Å (112° apart) and 1 Mn at 2.20 Å", "O2 and O3": "1 C at 1.22 to 1.26 Å", "O4": "1 C at 1.26 Å and 1 Mn at 2.19 Å (C–O–Mn 116°)", "O5": "1 H at 1.04 Å and 1 C at 1.32 Å", "N1": "2 C at 1.32 and 1.37 Å (106° apart) and 1 Mn at 2.20 Å", "N2": "1 H at 1.02 Å and 2 C at 1.34 and 1.36 Å (C–N–C 108°)", "H1 and H3": "1 O at 0.98 Å, facing 1 O at 1.75 to 1.78 Å (O–H···O 155 to 158°)", "H2": "1 N at 1.02 Å, facing 1 O at 1.83 Å (N–H···O 175°)", "H4": "1 O at 1.04 Å, facing 1 O at 1.48 Å (O–H···O 174°)", "H5": "1 C at 1.08 Å"}, "lowest_mixture_of_other_formulas": [{"formula": "NH4HCO3", "space_group": "Pccn", "share_of_atoms": 0.429, "formation_energy_eV_per_atom": -0.965, "structure_is_from": "the Materials Project"}, {"formula": "C3H3O3N3", "space_group": "C2/c", "share_of_atoms": 0.286, "formation_energy_eV_per_atom": -0.711, "structure_is_from": "the Materials Project"}, {"formula": "MnCO3", "space_group": "R-3c", "share_of_atoms": 0.143, "formation_energy_eV_per_atom": -1.782, "structure_is_from": "the Materials Project"}, {"formula": "C", "share_of_atoms": 0.143}], "energy_above_that_mixture_meV_per_atom": 120}, "measured": ["Measured at an unlisted temperature: a = 5.055 Å, b = 22.930 Å, c = 6.669 Å and β = 113.22° (Ma et al., Acta Crystallographica C, 2003; COD 2013582). The relaxed volume is 7.0% smaller. In the measured cell, the relaxed fractional coordinates put every atom but H within 0.12 Å of its measured place, and every H within 0.28 Å. A measured place of H is often rough, above all where it was found with X-rays, which hardly see H and put it too near the atom that it is bonded to."], "notes_on_the_results": {"notes": ["DFT reaches this structure both by itself and after a learned potential has taken the relaxation's first steps. No distortion of lower symmetry was looked for, except any that an order of spins or orbitals brings, so the crystal may be unstable against one.", "The lowest orders that were compared lie within 1 meV per magnetic atom of each other, so in this method the crystal would order only below about 10 K, if at all, unless other pairs of spins couple more strongly.", "Its volume ends 7% smaller than in the measured structure from which it began. The calculation leaves out thermal and zero-point expansion.", "The strongest bonds, judged by their lengths, form separate MnC₁₀O₁₀N₄H₁₀ groups, and the shortest contact between those is O–H at 1.75 Å. Between atoms other than H it is O–O at 2.67 Å.", "The magnetic order is undecided, since the lowest states are too close to rank with confidence.", "The band gap runs from the top of the valence bands at the zone-boundary point k = (0.5, 0.5, −0.5) in the majority spin to the bottom of the conduction bands at Γ in the other. The least direct gap within one spin lies at a point near k = (0.05, 0, 0.17). Here k is in the reciprocal axes of the conventional cell."]}, "run_times": {"relaxation_and_ground_state": ["The learned potential PET-OMat, first guess at the structure, which DFT may not use (70 atoms): 17 s on 4 vCPUs (Intel Xeon).", "r²SCAN+rVV10 single point, 14 runs (spin-polarised): from 20 s (70 atoms, 12 k-points, light settings) to 63 s (140 atoms, 9 k-points, light settings) on 16 vCPUs (Intel Xeon), summing to 7.4 min.", "r²SCAN+rVV10 relaxation, 5 runs (70 atoms, spin-polarised): from 27 s (20 k-points, 2 steps) to 1.8 min (60 k-points, 2 steps) on 16 vCPUs (Intel Xeon), summing to 5.7 min.", "r²SCAN+rVV10 single point with band energies, 2 runs (70 atoms, 60 k-points, spin-polarised): 58 s (bands at 34 k-points) and 93 s (bands at 81 k-points) on 16 vCPUs.", "Together these used 4.2 vCPU-hours."]}}